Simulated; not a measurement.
{"formula": "Ba3Ti2VO8", "space_group": "P-3m1", "property": "effective masses", "method": {"name": "r²SCAN+U without spin–orbit coupling or phonons, as the bare bands' conductivity masses, averaged over each edge's carriers at 300 K", "program": "The DFT code and BoltzTraP2 26.3.1"}, "notes": ["A carrier's mass is the harmonic mean over directions.", "The distance to the next band is the least at one k-point, among the states within 0.1 eV of the edge.", "The masses are averaged over magnetic domains.", "The moments are held in their order, which a real crystal may have lost at 300 K. Another order, even of nearly the same energy, can halve or double a heavy mass.", "Values are capped at 50 mₑ. A heavier mass is only rough, and the interpolation's noise can make it far too light.", "These masses can depend strongly on the U, and with the same U two codes differed by a quarter in one of our tests. Real carriers in such a crystal may hop as small polarons, which are left out.", "The remaining notes are on the crystal's structure and ground state.", "In our tests on oxides, the gap in r²SCAN with a U missed measured ones by 0.5 eV on average, and was about as often too wide as too narrow.", "r²SCAN+U can choose the wrong magnetic order, or give one to a crystal that really has none."], "caution": "Some of these results are doubtful; see the notes after them.", "structure": {"cell": {"a": 5.8, "c": 7.472}, "sites": [["Ba", "1a", 0, 0, 0], ["Ba", "2d", "1/3", "2/3", 0.3502], ["Ti", "2d", "1/3", "2/3", 0.7807], ["V", "1b", 0, 0, 0.5], ["O", "2d", "1/3", "2/3", 0.0187], ["O", "6i", 0.1666, 0.8334, 0.6811]], "relaxed_in": "r²SCAN+U (U = 1.4 eV on Ti and 1 eV on V)", "starting_structure": "a calculated one from the Alexandria database"}, "values": {"electron_mass_mₑ": 4.2, "electron_masses_by_direction_mₑ": {"in the ab plane": 3.2, "along c": 11}, "electron_density_of_states_mass_mₑ": 5.3, "effective_density_of_conduction_states_at_300_K_per_cm3": 3.1e+20, "distance_to_the_next_conduction_band_of_its_spin_eV": 0.01, "hole_mass_mₑ": 8.4, "hole_masses_by_direction_mₑ": {"in the ab plane": 5.8, "along c": "over 50"}, "hole_density_of_states_mass_mₑ": 11, "effective_density_of_valence_states_at_300_K_per_cm3": 9.3e+20, "distance_to_the_next_valence_band_of_its_spin_eV": 0.05}, "ground_state": {"method": "r²SCAN+U", "program": "dft", "energy_above_hull_meV_per_atom": 26, "magnetic_order": "antiferromagnetic"}, "notes_on_the_results": {"notes": ["Holes: 5.79 mₑ in the ab plane and 100 along c, with a harmonic mean of 8.44. Their density-of-states mass, with all bands and valleys, is 11.1 mₑ. At the edge's own wavevector, the next band of its spin lies 0.11 eV lower. Among the states within 0.1 eV of the edge, that vertical distance falls to about 0.05 eV.", "The magnetic cell is twice as large as the crystal's primitive cell. That folds the bands, so the next band can be the same one, brought from another wavevector.", "The remaining notes are on the crystal's structure and ground state.", "The lowest calculated mixture of competing phases rests on the fitted energy of V, with which that metal's compounds are usually off by 0.1 eV for each of its atoms, and seldom by over 0.3. Alloys and other metal-rich compounds of V are left out in r²SCAN+U, and one of them might lower the mixture."], "on_the_method": {"known_error": "We have no test on magnets or on bands as narrow as its electrons' and holes', whose masses depend strongly on the functional and the U, and whose real carriers often hop as small polarons."}}, "run_times": {"this_property": ["r²SCAN+U single point with band energies, 6 runs (28 atoms, 144 k-points, spin-polarised): from 30 s (bands at 1 k-point) to 2.7 min (bands at 274 k-points) on 16 vCPUs (AMD EPYC), summing to 10 min.", "BoltzTraP2, band interpolation and Boltzmann transport (28 atoms, 22 bands, 438 irreducible k-points): 10 s on 4 vCPUs (AMD EPYC).", "Together these used 2.7 vCPU-hours."]}}